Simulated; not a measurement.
{"formula": "RbNa2PtF8", "space_group": "P2/m", "property": "relaxed structure and formation energy", "method": {"name": "r²SCAN", "program": "our DFT code", "known_error": "On oxides and halides in our tests, it missed measured formation enthalpies by 0.07 eV per atom and volumes by 1% on average. Its competing phases and elements may have used any of our builds. Put on one zero, their energies agreed within 0.13 meV per atom in nine of ten, but about one magnetic run in fifty ended in another state."}, "notes": ["A learned potential took the relaxation's first steps, and DFT finished it. No distortion of lower symmetry was looked for, except any that an order of spins or orbitals brings, so the crystal may be unstable against one.", "The values with spin–orbit coupling rest on a further run, with no atom moved and the spins started along c. All the others leave it out. In our tests on six compounds, our DFT code and VASP differed by 0.01 eV per atom on average in the coupling's effect on the formation energy.", "The hull is built from a list of measured and predicted phases of these elements, in the same method. Most of those were relaxed by a learned potential and then loosely by DFT, which in a few left the potential's cell as it was.", "In our tests the cohesive energies of 22 transition metals missed by 0.4 eV per atom on average, and a compound carries its elements' errors in proportion.", "A label such as F1 counts that element's sites, in the structure's order.", "The formation energy is relative to bcc Rb, bcc Na, fcc Pt and F₂ molecules.", "Our list of phases has no other structure of this formula, so none was compared.", "Its gap is called direct or indirect in the zone of the magnetic cell, which is twice as large as the crystal's primitive cell and folds its bands.", "Its two gaps alone don't show whether spin–orbit coupling has inverted the bands.", "Where the moments lie on non-metals, the gap in r²SCAN can be far narrower than a hybrid functional's.", "With spin–orbit coupling a gap in r²SCAN is usually too narrow, unless the bands are inverted, so it needn't be nearer the real one than the gap without.", "r²SCAN can choose the wrong magnetic order, or give one to a crystal that really has none."], "values": {"formation_energy_eV_per_atom": -2.222, "energy_above_hull_meV_per_atom": 40, "cohesive_energy_eV_per_atom": 3.52, "band_gap_eV": 0.52, "gap_is_direct": false, "least_direct_gap_eV": 0.56, "density_g_per_cm3": 4.17, "volume_Å3_per_atom": 15.87, "magnetic_order": "antiferromagnetic", "kind_of_order_is_decided_in_this_method": true, "net_moment_μB_per_formula_unit": 0.0, "formation_energy_with_spin_orbit_eV_per_atom": -2.235, "band_gap_with_spin_orbit_eV": 0.28, "dimensions_of_bonding": 3, "is_polar": false, "nearest_neighbours_Å": {"F–F": 1.95, "Pt–F": 1.95, "Na–F": 2.26, "Rb–F": 2.78}, "neighbours": {"Rb": "8 F (4 at 2.78, 2 at 2.81 and 2 at 3.01 Å)", "Na": "6 F (2 at 2.26, 2 at 2.30 and 2 at 2.38 Å)", "Pt": "6 F at 1.95 Å [PtF₆ octahedron, angles 87 to 93°]", "F1": "1 F at 1.95 Å, 2 Na at 2.38 Å and 2 Rb at 2.81 and 3.01 Å", "F2": "1 Pt at 1.95 Å and 2 Na at 2.30 Å", "F3": "1 Pt at 1.95 Å, 1 Na at 2.26 Å and 1 Rb at 2.78 Å"}, "shortest_distances_of_other_pairs_Å": {"Na–Na": 3.37, "Rb–Pt": 3.85, "Na–Pt": 3.86}, "lowest_mixture_of_other_formulas": [{"formula": "RbPtF6", "space_group": "R-3", "share_of_atoms": 0.667, "formation_energy_eV_per_atom": -1.918, "structure_is_by_analogy": true}, {"formula": "NaF", "space_group": "Fm-3m", "share_of_atoms": 0.333, "formation_energy_eV_per_atom": -2.951, "structure_is_from": "the Materials Project"}], "energy_above_that_mixture_meV_per_atom": 40}, "structure": {"cell": {"a": 4.979, "b": 7.709, "c": 4.962, "beta": 91.18}, "sites": [["Rb", "1a", 0, 0, 0], ["Na", "2l", 0.5, 0.2814, 0.5], ["Pt", "1b", 0, 0.5, 0], ["F", "2m", 0.3048, 0, 0.4826], ["F", "2n", 0.2438, 0.5, 0.3116], ["F", "4o", 0.216, 0.3164, 0.8452]], "relaxed_in": "r²SCAN", "before_relaxation": {"source": "a calculated one from the Alexandria database", "space_group": "P2/m", "cell": {"a": 5.03, "b": 7.814, "c": 5.046, "beta": 91.87}, "sites": [["Rb", "1a", 0, 0, 0], ["Na", "2l", 0.5, 0.2662, 0.5], ["Pt", "1b", 0, 0.5, 0], ["F", "2m", 0.2824, 0, 0.4869], ["F", "2n", 0.2407, 0.5, 0.3144], ["F", "4o", 0.2206, 0.3188, 0.8513]]}}, "notes_on_the_results": {"notes": ["Through its 6 F, Na shares edges with 2 Na, and corners with 4 Pt. Through its 6 F, Pt shares corners with 8 Na. That count leaves out Rb."]}, "run_times": {"relaxation_and_ground_state": ["The learned potential PET-MAD, first guess at the structure, which DFT may not use (12 atoms): 15 s on 4 vCPUs (AMD EPYC).", "Our DFT code, r²SCAN single point, 6 runs (12 atoms): from 10 s (72 k-points, light settings) to 27 s (60 k-points, spin-polarised) on 4 vCPUs (Intel Xeon), summing to 1.7 min.", "Our DFT code, r²SCAN single point, 11 runs (spin-polarised): from 9 s (24 atoms, 36 k-points, light settings) to 36 s (12 atoms, 256 k-points) on 16 vCPUs (Intel Xeon), summing to 3.1 min.", "Our DFT code, r²SCAN relaxation, 2 runs (12 atoms, spin-polarised): 17 s (96 k-points, 2 steps) and 71 s (224 k-points, 10 steps) on 16 vCPUs (Intel Xeon).", "Our DFT code, r²SCAN single point (12 atoms, 72 k-points, spin-polarised, light settings): 99 s on 4 vCPUs (Intel Xeon).", "Our DFT code, r²SCAN single point, 7 runs (24 atoms, spin-polarised, light settings): from 17 s to 28 s (both of those: 32 k-points) on 16 vCPUs (Intel Xeon), summing to 2.5 min.", "Our DFT code, r²SCAN single point with band energies, 3 runs (24 atoms, spin-polarised): from 25 s (32 k-points, bands at 11 k-points) to 53 s (120 k-points, bands at 123 k-points) on 16 vCPUs (Intel Xeon), summing to 1.9 min.", "Our DFT code, r²SCAN+SOC single point with band energies, 2 runs (24 atoms, 32 k-points): 42 s (bands at 11 k-points) and 57 s (with a search for the band edges over many further k-points) on 16 vCPUs (Intel Xeon).", "Together these used 3.1 vCPU-hours."]}}